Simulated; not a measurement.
{"formula": "CoV2S4", "space_group": "C2/m", "property": "band gap", "method": {"name": "HSE06, without phonons or spin–orbit coupling", "program": "dft", "known_error": "In our tests on 44 magnetic insulators of 3d metals, HSE06 missed the measured gap, mostly an edge of absorption, by 0.7 eV on average, and was usually too wide."}, "notes": ["The least direct gap is taken within one spin.", "HSE06's band edges were sought on its k-mesh, at points where the ground state's bands lie at or near their edges, and where its own levels pointed to a narrower gap. So a place that symmetry doesn't fix is usually taken from those bands, and is only rough.", "HSE06 can open a false gap in a magnetic chalcogenide, pnictide or intermetallic compound of V, Cr, Fe, Co or Ni that is really a metal, or make a real gap far too wide: in one of our tests three times the measured one.", "Coordinates of k are in the reciprocal axes of the conventional cell.", "The remaining notes are on the crystal's structure and ground state.", "r²SCAN can give a metal moments that are too large, or that the real one lacks, and can choose the wrong order."], "caution": "Some of these results are doubtful; see the notes after them.", "structure": {"cell": {"a": 12.456, "b": 3.465, "c": 5.884, "beta": 116.83}, "sites": [["Co", "2a", 0, 0, 0], ["V", "4i", 0.2588, 0, 0.2915], ["S", "4i", 0.117, 0, 0.4501], ["S", "4i", 0.3641, 0, 0.0228]], "relaxed_in": "r²SCAN", "starting_structure": "a calculated one from the Materials Project"}, "values": {"band_gap_eV": 0.98, "gap_type": "indirect", "valence_top_at": "near k = (0.7, 0.15, 0.06)", "conduction_bottom_at": "zone-boundary point k = (1, 0, 0)", "least_direct_gap_eV": 1.13, "least_direct_gap_at": "near k = (1, 0.11, 0)"}, "ground_state": {"method": "r²SCAN", "program": "dft", "energy_above_hull_meV_per_atom": 30, "band_gap_eV": 0.0, "magnetic_order": "ferrimagnetic"}, "notes_on_the_results": {"notes": ["Both edges belong to the majority spin.", "HSE06's state is the lower of two that were found with the d or f orbitals filled differently, by 6 meV per atom.", "The structure was relaxed as a metal's, since r²SCAN leaves it no gap.", "The remaining notes are on the crystal's structure and ground state.", "The ground state's bands, in r²SCAN, touch or overlap only slightly, and that functional can close a real gap."]}, "run_times": {"this_property": ["HSE06 single point with band energies, 2 runs (7 atoms, 135 k-points, bands at 10 k-points, spin-polarised): 4.3 to 6.0 min each on 16 vCPUs (AMD EPYC).", "PBEsol+U single point, 8 runs (7 atoms, 36 k-points, spin-polarised): 5 to 16 s each on 4 vCPUs (AMD EPYC), summing to 69 s.", "PBEsol+U search for the lowest filling of the orbitals (7 atoms, 36 k-points, spin-polarised, light settings): 34 s on 4 vCPUs (AMD EPYC).", "Together these used 2.9 vCPU-hours."]}}